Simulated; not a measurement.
{"formula": "Tl2Ag2US4", "space_group": "C2/m", "property": "electric field gradients and quadrupole couplings", "method": {"name": "r²SCAN", "program": "dft", "known_error": "In our tests on 74 crystals, none a known magnet or with a U, 83 quadrupole couplings lay typically 10% from the measured ones, but small ones can be far off, and in four salts with nearly degenerate d orbitals Fe's Mössbauer splittings were mostly 1.6 to 3 times too large."}, "notes": ["The gradients are for atoms at rest. Vzz is the tensor's principal value of largest size. A coupling is the size of eQVzz/h, for the isotope's tabulated quadrupole moment Q (Stone, IAEA, INDC(NDS)-0833, 2021). A site's number counts its element's sites in the structure's order.", "Spin–orbit coupling is left out, which can move the gradients at and beside Tl and U. In our tests it moved some heavy elements' by next to nothing, and Bi's in Bi₂Se₃ by over half.", "We haven't compared a gradient at Tl with measurement, so the known error doesn't cover it.", "The gradients are those of the magnetic state, whose order, uneven filling of the orbitals or slight distortion can give a site a gradient or an asymmetry that the structure's symmetry forbids. Where it makes a site's atoms differ, the largest is given. An NQR line leaves out the hyperfine field of that order, which would split it.", "The remaining notes are on the crystal's structure and ground state.", "A partly filled 5f shell has several states in r²SCAN, and a calculation can end in one that is up to 0.1 eV per atom above the lowest, with another gap and another ranking of the magnetic orders.", "The ground state's moments on uranium are the spins alone, without the orbital moments that spin–orbit coupling brings. The real moments on uranium, and their order, may be quite different, or they may vanish.", "r²SCAN puts the filled 5f levels of uranium too high and the empty ones too low, so the real gap may be much wider than r²SCAN's.", "With spin–orbit coupling a gap in r²SCAN is usually too narrow, so it needn't be nearer the real one than the gap without.", "r²SCAN can choose the wrong magnetic order, or give one to a crystal that really has none."], "caution": "Some of these results are doubtful; see the notes after them.", "values": {"sites": {"Tl": {"Vzz_1e21_V_per_m2": 5.51, "asymmetry": 0.89}, "Ag": {"Vzz_1e21_V_per_m2": 1.76, "asymmetry": 0.17}, "U": {"Vzz_1e21_V_per_m2": null}, "S1": {"Vzz_1e21_V_per_m2": -5.15, "asymmetry": 0.77, "Vzz_axis": "along c", "isotope": "33S", "quadrupole_coupling_size_MHz": 8.64, "highest_NQR_line_MHz": 4.72}, "S2": {"Vzz_1e21_V_per_m2": 5.03, "asymmetry": 0.07, "Vzz_axis": "towards a neighbouring Ag", "isotope": "33S", "quadrupole_coupling_size_MHz": 8.44, "highest_NQR_line_MHz": 4.23}}}, "structure": {"cell": {"a": 14.103, "b": 4.184, "c": 9.482, "beta": 127.77}, "sites": [["Tl", "4i", 0.3795, 0, 0.2767], ["Ag", "4i", 0.3015, 0, 0.6313], ["U", "2a", 0, 0, 0], ["S", "4i", 0.0753, 0, 0.3402], ["S", "4i", 0.349, 0, 0.9366]], "relaxed_in": "r²SCAN", "starting_structure": "a calculated one, made by putting other elements into a structure from the Materials Project or the Crystallography Open Database and relaxing it with the learned potential PET-OMat"}, "ground_state": {"method": "r²SCAN", "program": "dft", "energy_above_hull_meV_per_atom": 0, "magnetic_order": "ferromagnetic", "kind_of_order_is_decided_in_this_method": false}, "notes_on_the_results": {"notes": ["In 10²¹ V/m², Vzz comes out as −7.16 (asymmetry 0.46) at U. That isn't given as a value, since the f shell may be partly filled, and this calculation can't be relied on for which of its orbitals are filled.", "By Löwdin's projections, S1's p orbital along the axis of Vzz holds 1.59 electrons, and the two across it 1.57 each on average; S2's p orbital along the axis of Vzz holds 1.52 electrons, and the two across it 1.55 each on average. These counts move charge from anions to cations, so they compare only between sites with like neighbours, and to about 0.03 electron. In our tests an imbalance of under 0.2 electron followed the gradient poorly.", "Where the asymmetry is near 1, Vzz's sign and axis say little.", "The remaining notes are on the crystal's structure and ground state.", "The magnetic order is undecided, since the lowest states are too close to rank with confidence.", "The magnetic order is in doubt, since the runs that ranked the orders may have filled the orbitals differently."]}, "run_times": {"this_property": ["r²SCAN single point with electric field gradients (9 atoms, 200 k-points, spin-polarised): 36 s on 16 vCPUs (AMD EPYC).", "r²SCAN single point (9 atoms, 200 k-points, spin-polarised): 44 s on 16 vCPUs (AMD EPYC).", "Together these used 21 vCPU-minutes."]}}